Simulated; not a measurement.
{"formula": "AlN", "space_group": "P6_3mc", "property": "relaxed structure and ground state", "method": {"name": "PBEsol", "program": "VASP 6.6.1", "in_general": "The crystal is relaxed with density functional theory in VASP, a plane-wave PAW code, using PBEsol, a GGA functional, with spin. DFT starts from a learned potential's guess (PET-MAD or PET-OMat) where that lies near the starting structure, and from the starting structure too where the guess goes far. A few collinear magnetic orders are tried wherever a moment survives, and the relaxation keeps the starting symmetry unless such an order lowers it. All this is at 0 K, for perfectly ordered crystals, without zero-point energy, spin–orbit coupling, a Hubbard U or long-range dispersion forces. VASP gives the energies, forces and stresses, and our own optimiser moves the atoms and the cell, with the stress corrected for the finite cutoff."}, "structure": {"cell": {"a": 3.114, "c": 4.985}, "sites": [["Al", "2b", "1/3", "2/3", 0], ["N", "2b", "1/3", "2/3", 0.3819]], "relaxed_in": "PBEsol", "starting_structure": "a measured one from the Crystallography Open Database", "before_relaxation": {"space_group": "P6_3mc", "cell": {"a": 3.111, "c": 4.978}, "sites": [["Al", "2b", "1/3", "2/3", 0], ["N", "2b", "1/3", "2/3", 0.385]]}}, "values": {"volume_Å3_per_atom": 10.47, "density_g_per_cm3": 3.25, "formation_energy_eV_per_atom": -1.486, "band_gap_eV": 4.11, "least_direct_gap_eV": 4.11, "magnetic_order": "none"}, "measured": ["Measured at an unlisted temperature: a = 3.111 Å and c = 4.978 Å (Wyckoff, Crystal Structures, volume 1, 1963; COD 9008860). The relaxed volume is 0.3% larger. In the measured cell, the relaxed fractional coordinates put every atom within 0.01 Å of its measured place."], "notes_on_the_results": {"notes": ["Relaxed AlN: space group P6_3mc, 4 atoms in the primitive cell, 10.47 Å³ per atom, 3.25 g/cm³", "Neighbours: Al has 4 N (3 at 1.89 and 1 at 1.90 Å) [AlN₄ tetrahedron]. N has 4 Al (3 at 1.89 and 1 at 1.90 Å). The shortest Al–Al distance is 3.07 Å.", "Formation energy: −1.486 eV per atom, from fcc Al (space group Fm-3m) and N₂ molecules.", "Magnetism: no moments survive from a start with parallel spins.", "Band gap (PBEsol): 4.11 eV, direct, at Γ."]}, "run_times": {"this_calculation": ["VASP, PBEsol single point, 2 runs (4 atoms): 7 s (600 k-points) and 10 s (144 k-points, spin-polarised, light settings) on 16 vCPUs.", "The learned potential PET-OMat, finite-difference Hessian to precondition DFT's relaxation (4 atoms): 14 s on 4 vCPUs (AMD EPYC).", "VASP, PBEsol relaxation (4 atoms, 144 k-points, 3 steps): 13 s on 16 vCPUs (AMD EPYC).", "VASP, PBEsol single point with band energies (4 atoms, 320 k-points, bands at 132 k-points): 12 s on 16 vCPUs (AMD EPYC).", "Together these used 12 vCPU-minutes."]}}